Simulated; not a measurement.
{"formula": "AgTiF5", "space_group": "C2/c", "property": "relaxed structure and formation energy", "method": {"name": "r²SCAN", "program": "dft", "known_error": "On oxides and halides in our tests, it missed measured formation enthalpies by 0.07 eV per atom and volumes by 1% on average. Its competing phases and elements may have used one too. Put on one zero, their energies agreed within 0.13 meV per atom in nine of ten, but about one magnetic run in fifty ended in another state."}, "notes": ["A learned potential took the relaxation's first steps, and DFT finished it. No distortion of lower symmetry was looked for, except any that an order of spins or orbitals brings, so the crystal may be unstable against one.", "The hull is built from a list of measured and predicted phases of these elements, in the same method. Most of those were relaxed by a learned potential and then loosely by DFT, which in a few left the potential's cell as it was.", "In our tests the cohesive energies of 22 transition metals missed by 0.4 eV per atom on average, and a compound carries its elements' errors in proportion.", "A label such as F1 counts that element's sites, in the structure's order.", "The formation energy is relative to fcc Ag, ω-Ti (lower in r²SCAN than its usual form) and F₂ molecules.", "r²SCAN puts Cu's and Ag's filled d levels too high, so such a compound's gap is typically 1 to 2 eV too narrow, and can close."], "structure": {"cell": {"a": 7.769, "b": 8.137, "c": 7.632, "beta": 118.66}, "sites": [["Ag", "4a", 0, 0, 0], ["Ti", "4b", 0, 0.5, 0], ["F", "4e", 0, 0.448, 0.25], ["F", "8f", 0.0355, 0.2823, 0.9668], ["F", "8f", 0.2299, 0.0298, 0.362]], "relaxed_in": "r²SCAN", "before_relaxation": {"source": "a guess, made by putting other elements into another crystal's structure, and relaxing or resizing it with learned potentials", "space_group": "C2/c", "cell": {"a": 7.819, "b": 8.167, "c": 7.643, "beta": 118.58}, "sites": [["Ag", "4a", 0, 0, 0], ["Ti", "4b", 0, 0.5, 0], ["F", "4e", 0, 0.4483, 0.25], ["F", "8f", 0.02, 0.2816, 0.9593], ["F", "8f", 0.2304, 0.017, 0.3642]]}}, "values": {"formation_energy_eV_per_atom": -2.964, "energy_above_hull_meV_per_atom": 3, "cohesive_energy_eV_per_atom": 4.67, "band_gap_eV": 1.91, "gap_is_direct": true, "least_direct_gap_eV": 1.91, "density_g_per_cm3": 3.93, "volume_Å3_per_atom": 15.12, "magnetic_order": "none", "dimensions_of_bonding": 3, "is_polar": false, "nearest_neighbours_Å": {"Ti–F": 1.83, "Ag–F": 2.34}, "neighbours": {"Ag": "6 F (2 at 2.34 and 4 at 2.48 Å) [AgF₆ octahedron, angles 78 to 102°]", "Ti": "6 F (2 at 1.83, 2 at 1.86 and 2 at 1.95 Å) [TiF₆ octahedron]", "F1": "2 Ti at 1.95 Å (155° apart)", "F2": "1 Ti at 1.83 Å and 1 Ag at 2.34 Å (Ti–F–Ag 154°)", "F3": "1 Ti at 1.86 Å and 2 Ag at 2.48 Å"}, "shortest_distances_of_other_pairs_Å": {"Ag–Ag": 3.82, "Ti–Ti": 3.82, "Ag–Ti": 3.88}, "lowest_mixture_of_other_formulas": [{"formula": "Ag2TiF6", "space_group": "P-31m", "share_of_atoms": 0.643, "formation_energy_eV_per_atom": -2.602, "structure_is_by_analogy": true}, {"formula": "TiF4", "space_group": "Pnma", "share_of_atoms": 0.357, "formation_energy_eV_per_atom": -3.623, "structure_is_from": "the Materials Project"}], "energy_above_that_mixture_meV_per_atom": 3}, "notes_on_the_results": {"notes": ["Through its 6 F, Ag shares edges with 2 Ag, and corners with 6 Ti. Through its 6 F, Ti shares corners with 6 Ag and 2 Ti (Ti–F–Ti 155°).", "Another structure of this formula, one from Alexandria in space group Immm, lies 2 meV per atom above the crystal, which counts as a tie, and its volume is about 4% larger.", "No moments survive from a start with parallel spins.", "The band gap is direct, at the zone-boundary point k = (0.5, 0.5, 0). Here k is in the reciprocal axes of the conventional cell."]}, "run_times": {"relaxation_and_ground_state": ["The learned potential PET-MAD, first guess at the structure, which DFT may not use (14 atoms): 12 s on 4 vCPUs (Intel Xeon).", "r²SCAN single point (14 atoms, 45 k-points, spin-polarised): 16 s on 4 vCPUs (AMD EPYC).", "r²SCAN relaxation, 2 runs (14 atoms): 10 s (45 k-points, 8 steps) and 10 s (180 k-points, 2 steps) on 16 vCPUs (AMD EPYC).", "r²SCAN single point with band energies (14 atoms, 45 k-points, bands at 79 k-points): 8 s on 16 vCPUs (AMD EPYC).", "r²SCAN single point with band energies (14 atoms, 45 k-points, bands at 7 k-points): 10 s on 4 vCPUs (AMD EPYC).", "Together these used 10 vCPU-minutes."]}}